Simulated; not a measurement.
{"formula": "Sr2Zn2O2SeS", "space_group": "P3m1", "property": "point defect", "of": {"defect": "interstitial H"}, "method": {"name": "r²SCAN supercell at one k-point, searched from several starting structures in PBEsol, corrected for its size, and set against HSE06's band edges", "program": "VASP 6.6.1, with our DFT code for the band edges and the permittivity, and pydefect 0.10.1 for the correction", "known_error": "Hydrogen's levels were 0.07 eV from measured ones on average in eight semiconductors, though in wide gaps it came out deep where a shallow state is also seen; formation energies were 0.5 eV off for Schottky and Frenkel pairs, nearly all in halides, and a like calculation of neutral oxygen vacancies was 0.8 eV off."}, "notes": ["Charges from +1 to −1 were calculated, in a supercell of 56 atoms whose images lie 10.5 Å apart. There, at one mean-value k-point, away from Γ, VASP relaxed 14 defect structures with PBEsol, and then, with r²SCAN, the best at each charge that the defect held. A relaxation stops, often at its first step in the second functional, once it is predicted to gain under 4 meV more in the first or 8 meV in the second, and that gain is counted. One that runs out of steps may have up to 50 meV left. The size correction (after Kumagai and Oba) uses a static permittivity of 9.2 to 10.9 by axis.", "Only its likeliest places were calculated, so a lower one may have been missed. Only the nearest neighbours are listed, so longer bonds may be left out. HSE06 often makes so wide a gap too narrow, by a few tenths of an eV or, in the widest, by over 2 eV, so levels may lie further from one edge or both than is given, and one just inside the true gap may be missed. The edges' error also passes into the formation energies of charged states, and of those with a shallow or localised carrier.", "The remaining notes are on the crystal's structure and ground state.", "The gap in r²SCAN is typically 20 to 30% too narrow, by our tests."], "values": {"host_band_gap_eV": 3.1, "stable_charges": [1, -1], "transition_levels": [{"charges": "+1/-1", "above_valence_band_eV": 2.3, "below_conduction_band_eV": 0.8}], "formation_energy_with_fermi_level_at_valence_band_top_eV": {"+1": -0.54, "-1": 4.06}, "formation_energy_with_fermi_level_in_mid_gap_eV": 1.01, "growth_for_these_energies": {"favours_the_defect": "most", "chemical_potentials_from_elements_at_0_K_eV": {"H": -0.71}, "in_equilibrium_with": ["H₂ gas at 1000 K and 1 bar"]}}, "structure": {"cell": {"a": 3.968, "c": 11.684}, "sites": [["Sr", "1a", 0, 0, 0], ["Sr", "1b", "1/3", "2/3", 0.4887], ["Zn", "1c", "2/3", "1/3", 0.2643], ["Zn", "1c", "2/3", "1/3", 0.7754], ["O", "1c", "2/3", "1/3", 0.4257], ["O", "1c", "2/3", "1/3", 0.9369], ["Se", "1a", 0, 0, 0.6931], ["S", "1b", "1/3", "2/3", 0.1945]], "relaxed_in": "r²SCAN", "starting_structure": "a calculated one from the Open Quantum Materials Database"}, "ground_state": {"method": "r²SCAN", "program": "our DFT code", "energy_above_hull_meV_per_atom": 3, "magnetic_order": "none"}, "notes_on_the_results": {"notes": ["Aligned by the mean electrostatic potential, HSE06's valence-band top lies 0.39 eV below r²SCAN's, and its conduction-band bottom 0.18 eV above r²SCAN's, whose gap is 2.53 eV with the supercell's settings. Unless it is said below, a deep level stays put while those edges move, so its depth changes by that edge's shift.", "The level (+1/−1) takes more than one electron at once (negative U), and there the charge 0 lies 0.77 eV higher by a hydrogen-like estimate.", "At a charge of +1, it has 1 O at 0.98 Å. At a charge of −1, it has 1 Zn at 1.55 Å.", "H₂ is taken as no richer than at 1000 K and 1 bar, and all else is at 0 K. Steam and hydrogen's other gaseous compounds are counted only as solids at 0 K, so in a crystal that hydrogen reduces easily the true formation energy is higher. With the Fermi level less than 0.54 eV above the valence-band top its energy is below zero, so it would form until it had pushed the Fermi level back."]}, "run_times": {"this_property": ["Our DFT code, r²SCAN single point (8 atoms, 72 k-points): 7 s on 4 vCPUs (AMD EPYC).", "Our DFT code, HSE06 single point (8 atoms, 72 k-points): 36 s on 16 vCPUs (AMD EPYC).", "Our DFT code, r²SCAN single point with band energies (8 atoms, 144 k-points, bands at 4 k-points): 7 s on 4 vCPUs (AMD EPYC).", "Our DFT code, r²SCAN DFPT Γ-point phonons, permittivity and Born charges with their ground state (8 atoms, 144 k-points, further k-points of its own for the field's response): 40 s on 16 vCPUs (AMD EPYC).", "pydefect, finite-size charge corrections, 14 runs: 2 to 3 s each on 4 vCPUs (AMD EPYC), summing to 31 s.", "Its runs, timed or not, include those on the perfect crystal, and any on an element, but not those behind its hull of competing phases."]}}